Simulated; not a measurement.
{"conductor": "Mo3Si (A15)", "space_group": "Pm-3n (223)", "shape": "a free-standing (100) film with both faces ending in Mo and Si", "atoms_in_the_bare_cut's_repeat": "Mo14Si5", "nominal_thickness_nm_at_r²SCAN's_lattice": 1.16, "series": ["The (100) films of Mo3Si (A15) with both faces ending in Mo and Si", "Conductors' bare films of about 1.15 nm in thickness"], "about": "The ballistic conductance counts the channels that are open along the current, with the atoms at rest. It's the most that this perfect periodic structure could pass, with ideal contacts, and isn't a resistivity: a real line conducts far less once it's longer than a mean free path, and roughness can scatter its surface's states most.", "method": "Plane-wave PAW DFT in VASP, in r²SCAN, PBEsol, RPBE and PBEsol+SOC, at 450 eV, with the datasets Si and Mo_pv, about 15 Å of vacuum and no dipole correction. The structure is r²SCAN's, and in PBEsol and RPBE it's scaled evenly to that method's own bulk volume, without being relaxed again. PBEsol+SOC adds spin–orbit coupling to PBEsol's converged potential, without further self-consistency. The self-consistent run, which gives the work function, has a Gaussian smearing of 0.06 eV, and k-points that span 60 Å or more. In its fixed potential we took the bands and their slopes at 100 k-points in r²SCAN. Our own script then continued each level linearly across its cell of that mesh, found the chemical potential at 300 K, and averaged the number of open channels over the electrons' energies. The bulk's values are calculated likewise, along the same direction. The nominal thickness is that of a layer that holds the conductor's atoms at the bulk's mean volume for an atom. The excess energy is at 0 K, over as much of the bulk crystal as its atoms make, with the rest as diamond Si. That is a lower bound, as the conductor may form a richer compound before it can stand beside that element. 1 fΩ m² is 10⁻¹⁵ Ω m², and one quantum is 77.5 µS.", "structure_found_by": "It's a flat cut through the crystal. It keeps r²SCAN's bulk lattice along its plane, in the shortest repeat. PBEsol relaxed all its atoms, both as cut and from a shaken start with no symmetry. The shaken one ended no lower, to within 7 meV, so r²SCAN then relaxed the other. Longer repeats and other packings weren't searched, so it needn't be the lowest form, and a real film might reconstruct or break up. r²SCAN's relaxation has 0.1 eV of smearing, and k-points that span 40 Å or more. With those it also tried a start with parallel moments and one with mixed signs. No moment of 0.1 μB stayed that lowers the cell by 3 meV, so the final runs start with no spin.", "tests": "Our sums gave free electrons' exact conductance within 1% in one, two and three dimensions, but they can miscount at a node or a small gap, usually upwards, unless the mesh there is very fine. Several metals' bulk conductances are within about 1% of those that a second code, our DFT code, gave by another method, and CoSi's and CuAl2's within 3%. A finer mesh moved most tested bulks' by at most about 1%. In seven films, of Cu, Ru, Mo, NiAl, MoP, CoSi and NbAs, a cutoff of 600 eV, 5 Å more vacuum, denser k-points or a finer mesh for the bands moved r²SCAN's conductance by at most 1.1%, its excess energy by 0.4% and its work function by 0.03 eV (0.7%). ", "lab_check": "The conductance hasn't been checked against measurements. The work functions missed our check, on 24 clean faces of ten elements, in films of 1.5 nm or more, against Derry, Kern and Worth's recommended values (as arXiv:1902.07811 quotes them). On average r²SCAN's were 0.28 eV (5.9%) off, PBEsol's 0.20 eV (4.2%) and RPBE's 0.41 eV (8.7%), mostly too low, where our mark was 5%. Their changes between faces were 38 to 43% off, against a mark of 35%, though about 89% had the right sign.", "results": {"r²SCAN": {"ballistic_conductance_along": {"[010]": {"in_quanta_of_2e2_over_h_per_nm_of_width": 12.4, "per_area_of_the_cross_section_per_fOhm_m2": 0.825, "the_bulk's_per_fOhm_m2": 0.826, "over_the_bulk's": 0.999, "quanta_with_the_chemical_potential_shifted_by_eV": {"-0.2": 12.1, "-0.1": 11.7, "+0.1": 13.0, "+0.2": 13.0}, "conductivity_over_the_bulk's_if_all_states_had_one_lifetime": 0.839}, "[001]": {"in_quanta_of_2e2_over_h_per_nm_of_width": 10.6, "per_area_of_the_cross_section_per_fOhm_m2": 0.709, "the_bulk's_per_fOhm_m2": 0.826, "over_the_bulk's": 0.858, "quanta_with_the_chemical_potential_shifted_by_eV": {"-0.2": 10.2, "-0.1": 10.9, "+0.1": 10.9, "+0.2": 11.2}, "conductivity_over_the_bulk's_if_all_states_had_one_lifetime": 0.606}}, "density_of_states_at_the_chemical_potential_per_eV_and_atom_of_the_conductor": 0.556, "the_bulk's_density_of_states": 0.44, "work_function_eV": 4.6, "excess_energy_eV_per_atom": 0.372, "excess_energy_per_nominal_surface_J_m2": 2.37}, "PBEsol": {"lengths_scaled_by": 0.9942, "ballistic_conductance_along": {"[010]": {"in_quanta_of_2e2_over_h_per_nm_of_width": 12.3, "per_area_of_the_cross_section_per_fOhm_m2": 0.823, "the_bulk's_per_fOhm_m2": 0.81, "over_the_bulk's": 1.02, "quanta_with_the_chemical_potential_shifted_by_eV": {"-0.2": 12.3, "-0.1": 11.8, "+0.1": 13.0, "+0.2": 13.4}, "conductivity_over_the_bulk's_if_all_states_had_one_lifetime": 0.838}, "[001]": {"in_quanta_of_2e2_over_h_per_nm_of_width": 10.4, "per_area_of_the_cross_section_per_fOhm_m2": 0.695, "the_bulk's_per_fOhm_m2": 0.81, "over_the_bulk's": 0.858, "quanta_with_the_chemical_potential_shifted_by_eV": {"-0.2": 9.85, "-0.1": 10.8, "+0.1": 10.5, "+0.2": 10.4}, "conductivity_over_the_bulk's_if_all_states_had_one_lifetime": 0.577}}, "density_of_states_at_the_chemical_potential_per_eV_and_atom_of_the_conductor": 0.591, "the_bulk's_density_of_states": 0.448, "work_function_eV": 4.69, "excess_energy_eV_per_atom": 0.388, "excess_energy_per_nominal_surface_J_m2": 2.5}, "RPBE": {"lengths_scaled_by": 1.0074, "ballistic_conductance_along": {"[010]": {"in_quanta_of_2e2_over_h_per_nm_of_width": 12.2, "per_area_of_the_cross_section_per_fOhm_m2": 0.81, "the_bulk's_per_fOhm_m2": 0.804, "over_the_bulk's": 1.01, "quanta_with_the_chemical_potential_shifted_by_eV": {"-0.2": 12.2, "-0.1": 11.7, "+0.1": 13.0, "+0.2": 13.1}, "conductivity_over_the_bulk's_if_all_states_had_one_lifetime": 0.842}, "[001]": {"in_quanta_of_2e2_over_h_per_nm_of_width": 10.5, "per_area_of_the_cross_section_per_fOhm_m2": 0.696, "the_bulk's_per_fOhm_m2": 0.804, "over_the_bulk's": 0.866, "quanta_with_the_chemical_potential_shifted_by_eV": {"-0.2": 9.92, "-0.1": 10.8, "+0.1": 10.6, "+0.2": 10.6}, "conductivity_over_the_bulk's_if_all_states_had_one_lifetime": 0.597}}, "density_of_states_at_the_chemical_potential_per_eV_and_atom_of_the_conductor": 0.614, "the_bulk's_density_of_states": 0.475, "work_function_eV": 4.43, "excess_energy_eV_per_atom": 0.326, "excess_energy_per_nominal_surface_J_m2": 2.05}, "PBEsol+SOC": {"lengths_scaled_by": 0.9942, "ballistic_conductance_along": {"[010]": {"in_quanta_of_2e2_over_h_per_nm_of_width": 12.2, "per_area_of_the_cross_section_per_fOhm_m2": 0.818, "the_bulk's_per_fOhm_m2": 0.805, "over_the_bulk's": 1.02, "quanta_with_the_chemical_potential_shifted_by_eV": {"-0.2": 12.1, "-0.1": 11.8, "+0.1": 12.9, "+0.2": 13.2}, "conductivity_over_the_bulk's_if_all_states_had_one_lifetime": 0.824}, "[001]": {"in_quanta_of_2e2_over_h_per_nm_of_width": 10.1, "per_area_of_the_cross_section_per_fOhm_m2": 0.677, "the_bulk's_per_fOhm_m2": 0.805, "over_the_bulk's": 0.841, "quanta_with_the_chemical_potential_shifted_by_eV": {"-0.2": 9.41, "-0.1": 10.5, "+0.1": 9.95, "+0.2": 9.87}, "conductivity_over_the_bulk's_if_all_states_had_one_lifetime": 0.544}}, "density_of_states_at_the_chemical_potential_per_eV_and_atom_of_the_conductor": 0.591, "the_bulk's_density_of_states": 0.446}}, "agreement_on_the_conductance_per_area": {"[010]": {"range_across_methods_as_percent_of_their_mean": 2, "it_is": "within 3% of the bulk's in at least one method"}, "[001]": {"range_across_methods_as_percent_of_their_mean": 5, "it_is": "below the bulk's in every method"}}, "inside_the_film": {"about": "In r²SCAN. The shares of the conductance along [010] weigh each state by its projections on the atoms' spheres, which favour d orbitals.", "layers": 9, "spacings_of_the_top_layers_in_the_bulk_and_here_A": [[1.222, 0.884], [1.222, 1.44], [1.222, 1.097]], "percent_of_the_conductance_by_layer_from_the_top": [["Mo2Si", 20.3], ["Mo", 7.0], ["Mo2Si", 11.7], ["Mo", 5.1], ["Mo2Si", 11.9], ["Mo", 5.1], ["Mo2Si", 11.7], ["Mo", 7.0], ["Mo2Si", 20.3]]}, "structure_in_r²SCAN": {"repeat_A": [[4.8891, 0.0, 0.0], [0.0, 4.8891, 0.0]], "currents'_directions": {"[010]": [1.0, 0.0, 0.0], "[001]": [0.0, 1.0, 0.0]}, "atoms_A": [["Mo", 6.132, 4.889, 7.723], ["Mo", 3.646, 4.889, 7.723], ["Si", 2.445, 2.445, 7.601], ["Mo", 4.889, 2.445, 8.567], ["Mo", 2.445, 3.656, 10.013], ["Mo", 2.445, 6.122, 10.013], ["Si", 4.889, 4.889, 9.994], ["Mo", 4.889, 2.445, 11.104], ["Mo", 6.104, 4.889, 12.4], ["Mo", 3.674, 4.889, 12.4], ["Si", 2.445, 2.445, 12.4], ["Mo", 4.889, 2.445, 13.696], ["Mo", 2.445, 3.656, 14.787], ["Mo", 2.445, 6.122, 14.787], ["Si", 4.889, 4.889, 14.806], ["Mo", 4.889, 2.445, 16.233], ["Mo", 6.132, 4.889, 17.077], ["Mo", 3.646, 4.889, 17.077], ["Si", 2.445, 2.445, 17.199]]}, "run_times": ["r²SCAN relaxation of a bulk crystal, in VASP, 4 runs (2 to 8 atoms): 14 to 105 s each on 16 vCPUs (AMD EPYC, Intel Xeon).", "r²SCAN bands of a bulk crystal, in VASP (8 atoms): 217 s on 32 vCPUs (Intel Xeon).", "PBEsol relaxation of a bulk crystal, in VASP, 4 runs (2 to 8 atoms): 5 to 57 s each on 16 vCPUs (AMD EPYC, Intel Xeon).", "PBEsol bands of a bulk crystal, in VASP (8 atoms): 180 s on 32 vCPUs (AMD EPYC).", "RPBE relaxation of a bulk crystal, in VASP, 4 runs (2 to 8 atoms): 10 to 67 s each on 16 vCPUs (AMD EPYC, Intel Xeon).", "RPBE bands of a bulk crystal, in VASP (8 atoms): 150 s on 32 vCPUs (AMD EPYC).", "PBEsol bands with spin–orbit coupling of a bulk crystal, in VASP (8 atoms): 660 s on 32 vCPUs (AMD EPYC).", "PBEsol relaxation of a film, in VASP, 2 runs (19 atoms): 676 to 1,670 s each on 16 vCPUs (AMD EPYC, Intel Xeon).", "r²SCAN relaxation of a film, in VASP (19 atoms): 1,528 s on 16 vCPUs (Intel Xeon).", "r²SCAN single point of a film, in VASP, 2 runs (19 atoms): 2,445 to 5,562 s each on 16 vCPUs (AMD EPYC).", "r²SCAN bands of a film, in VASP (19 atoms): 2,897 s on 16 vCPUs (Intel Xeon).", "r²SCAN single point of a bulk crystal, in VASP, 2 runs (2 to 8 atoms): 27 to 577 s each on 16 vCPUs (AMD EPYC).", "PBEsol bands of a film, in VASP (19 atoms): 1,823 s on 16 vCPUs (Intel Xeon).", "PBEsol single point of a bulk crystal, in VASP, 2 runs (2 to 8 atoms): 9 to 107 s each on 16 vCPUs (AMD EPYC, Intel Xeon).", "RPBE bands of a film, in VASP (19 atoms): 1,636 s on 16 vCPUs (AMD EPYC).", "RPBE single point of a bulk crystal, in VASP, 2 runs (2 to 8 atoms): 9 to 82 s each on 16 vCPUs (AMD EPYC, Intel Xeon).", "PBEsol bands with spin–orbit coupling of a film, in VASP (19 atoms): 4,892 s on 16 vCPUs (AMD EPYC)."]}